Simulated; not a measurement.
{"series": "A molecule breaks one of a surface atom's bonds (the etchant: NH₃; the proton's relay: none; the surface: Si(100)-(2×1), with one X on each dimer atom; the site: 1; the bond: to X; the atom's end groups: X; the atom's bonds to the solid: 3)", "what_changes": "the halogen X", "about": "These values are gathered from the members' own records, and the series may have further members that aren't given here. A pair of members is compared in the methods that have both. The methods disagree on it if two put it in opposite orders, each by more than any stated margin, and it's otherwise too close to tell if one is within that margin. Signs are counted likewise. A percentage is null where the mean size is within the margin. Agreement between methods doesn't show that they're right.", "quantities": [{"quantity": "the barrier from the lowest earlier minimum on the surface to the saddle, in eV", "methods_and_checks": ["Plane-wave PAW DFT on slabs in VASP 6.6.1, with no zero-point terms. A learned potential proposed the structures, r²SCAN+rVV10 converged them, and any other method is a single point on those. Where 17 saddles from the same search were set against experiments, mostly for small molecules on silicon and metals, r²SCAN+rVV10's energy from the gas was off by 0.38 eV on average (70% of their mean size), and too low in 16. Against seven measured activation energies of eliminations from silanes, halodisilanes and germanes in the gas, r²SCAN+rVV10 with zero-point terms was off by 0.18 eV on average (8%), and missed our mark on the changes between like reactions (0.28 eV off, or about 100% of their mean size). On those molecules ωB97M-V (7%) and CCSD(T) (5%) met our marks. The highest step of one atom's removal didn't predict the measured activation energies of eight whole etches of Si and SiO₂, and missed our mark. Three of those, all by halogens or their atoms, had a stage for which no path to a stable product was found, and the other five were off by 0.8 eV on average (about 80%). These checks, and any counts of repeated searches, are from calculations in our DFT code, another code. The quickest 26 of 28 steps that were searched afresh in both codes had the same sort of outcome, though in one a search found only a part of the path. Their r²SCAN+rVV10 barriers and other energies differed by a mean 0.018 eV (under 2%), and by at most 0.05 eV but for two reaction energies (0.13 and 0.28 eV), whose searches probably found different products. The other 2 weren't compared. RPBE has no dispersion term, so can put a state that dispersion binds, as it does a large adsorbed molecule, far too high. The methods' agreement is therefore also counted without it. A value “on a cluster” is a hybrid's on the slab, corrected to the named method on a cluster that is cut from it, and so isn't independent of that hybrid's."], "agreement": {"margin": 0.03, "all methods but RPBE and ωB97M-V on a cluster and CCSD(T) on a cluster": {"on_each_pair's_order": {"agree": 2, "disagree": 1}}, "all methods": {"on_each_pair's_order": {"agree": 1, "disagree": 2}}, "HSE06-D3(BJ) against r²SCAN+rVV10": {"on_each_pair's_order": {"agree": 2, "disagree": 0, "too_close_to_tell": 1}, "mean_difference": 0.0367, "mean_absolute_difference_as_percent_of_the_mean_size": 9.4}, "rev-vdW-DF2 against r²SCAN+rVV10": {"on_each_pair's_order": {"agree": 2, "disagree": 1}, "mean_difference": -0.06, "mean_absolute_difference_as_percent_of_the_mean_size": 9.9}, "RPBE against r²SCAN+rVV10": {"on_each_pair's_order": {"agree": 1, "disagree": 2}, "mean_difference": 0.323, "mean_absolute_difference_as_percent_of_the_mean_size": 53.6}, "ωB97M-V on a cluster against r²SCAN+rVV10": {"on_each_pair's_order": {"agree": 1, "disagree": 1, "too_close_to_tell": 1}, "mean_difference": 0.0567, "mean_absolute_difference_as_percent_of_the_mean_size": 19.3}}}, {"quantity": "the largest rise on the whole way from the reactants to the products, any desorption included, in eV", "methods_and_checks": ["Plane-wave PAW DFT on slabs in VASP 6.6.1, with no zero-point terms. A learned potential proposed the structures, r²SCAN+rVV10 converged them, and any other method is a single point on those. Where 17 saddles from the same search were set against experiments, mostly for small molecules on silicon and metals, r²SCAN+rVV10's energy from the gas was off by 0.38 eV on average (70% of their mean size), and too low in 16. Against seven measured activation energies of eliminations from silanes, halodisilanes and germanes in the gas, r²SCAN+rVV10 with zero-point terms was off by 0.18 eV on average (8%), and missed our mark on the changes between like reactions (0.28 eV off, or about 100% of their mean size). On those molecules ωB97M-V (7%) and CCSD(T) (5%) met our marks. The highest step of one atom's removal didn't predict the measured activation energies of eight whole etches of Si and SiO₂, and missed our mark. Three of those, all by halogens or their atoms, had a stage for which no path to a stable product was found, and the other five were off by 0.8 eV on average (about 80%). These checks, and any counts of repeated searches, are from calculations in our DFT code, another code. The quickest 26 of 28 steps that were searched afresh in both codes had the same sort of outcome, though in one a search found only a part of the path. Their r²SCAN+rVV10 barriers and other energies differed by a mean 0.018 eV (under 2%), and by at most 0.05 eV but for two reaction energies (0.13 and 0.28 eV), whose searches probably found different products. The other 2 weren't compared. RPBE has no dispersion term, so can put a state that dispersion binds, as it does a large adsorbed molecule, far too high. The methods' agreement is therefore also counted without it. A value “on a cluster” is a hybrid's on the slab, corrected to the named method on a cluster that is cut from it, and so isn't independent of that hybrid's."], "agreement": {"margin": 0.03, "all methods but RPBE and ωB97M-V on a cluster and CCSD(T) on a cluster": {"on_each_pair's_order": {"agree": 2, "disagree": 0, "too_close_to_tell": 1}}, "all methods": {"on_each_pair's_order": {"agree": 0, "disagree": 2, "too_close_to_tell": 1}}, "HSE06-D3(BJ) against r²SCAN+rVV10": {"on_each_pair's_order": {"agree": 2, "disagree": 0, "too_close_to_tell": 1}, "mean_difference": -0.0133, "mean_absolute_difference_as_percent_of_the_mean_size": 13.3}, "rev-vdW-DF2 against r²SCAN+rVV10": {"on_each_pair's_order": {"agree": 3, "disagree": 0}, "mean_difference": -0.0433, "mean_absolute_difference_as_percent_of_the_mean_size": 5.4}, "RPBE against r²SCAN+rVV10": {"on_each_pair's_order": {"agree": 1, "disagree": 2}, "mean_difference": 0.15, "mean_absolute_difference_as_percent_of_the_mean_size": 50.4}, "ωB97M-V on a cluster against r²SCAN+rVV10": {"on_each_pair's_order": {"agree": 3, "disagree": 0}, "mean_difference": 0.00667, "mean_absolute_difference_as_percent_of_the_mean_size": 8.3}}}, {"quantity": "the saddle's energy from the gas, in eV", "methods_and_checks": ["Plane-wave PAW DFT on slabs in VASP 6.6.1, with no zero-point terms. A learned potential proposed the structures, r²SCAN+rVV10 converged them, and any other method is a single point on those. Where 17 saddles from the same search were set against experiments, mostly for small molecules on silicon and metals, r²SCAN+rVV10's energy from the gas was off by 0.38 eV on average (70% of their mean size), and too low in 16. Against seven measured activation energies of eliminations from silanes, halodisilanes and germanes in the gas, r²SCAN+rVV10 with zero-point terms was off by 0.18 eV on average (8%), and missed our mark on the changes between like reactions (0.28 eV off, or about 100% of their mean size). On those molecules ωB97M-V (7%) and CCSD(T) (5%) met our marks. The highest step of one atom's removal didn't predict the measured activation energies of eight whole etches of Si and SiO₂, and missed our mark. Three of those, all by halogens or their atoms, had a stage for which no path to a stable product was found, and the other five were off by 0.8 eV on average (about 80%). These checks, and any counts of repeated searches, are from calculations in our DFT code, another code. The quickest 26 of 28 steps that were searched afresh in both codes had the same sort of outcome, though in one a search found only a part of the path. Their r²SCAN+rVV10 barriers and other energies differed by a mean 0.018 eV (under 2%), and by at most 0.05 eV but for two reaction energies (0.13 and 0.28 eV), whose searches probably found different products. The other 2 weren't compared. RPBE has no dispersion term, so can put a state that dispersion binds, as it does a large adsorbed molecule, far too high. The methods' agreement is therefore also counted without it. A value “on a cluster” is a hybrid's on the slab, corrected to the named method on a cluster that is cut from it, and so isn't independent of that hybrid's."]}, {"quantity": "the adsorption energy, in eV"}, {"quantity": "the reaction energy, in eV", "methods_and_checks": ["Plane-wave PAW DFT on slabs in VASP 6.6.1, with no zero-point terms. A learned potential proposed the structures, r²SCAN+rVV10 converged them, and any other method is a single point on those. Where 17 saddles from the same search were set against experiments, mostly for small molecules on silicon and metals, r²SCAN+rVV10's energy from the gas was off by 0.38 eV on average (70% of their mean size), and too low in 16. Against seven measured activation energies of eliminations from silanes, halodisilanes and germanes in the gas, r²SCAN+rVV10 with zero-point terms was off by 0.18 eV on average (8%), and missed our mark on the changes between like reactions (0.28 eV off, or about 100% of their mean size). On those molecules ωB97M-V (7%) and CCSD(T) (5%) met our marks. The highest step of one atom's removal didn't predict the measured activation energies of eight whole etches of Si and SiO₂, and missed our mark. Three of those, all by halogens or their atoms, had a stage for which no path to a stable product was found, and the other five were off by 0.8 eV on average (about 80%). These checks, and any counts of repeated searches, are from calculations in our DFT code, another code. The quickest 26 of 28 steps that were searched afresh in both codes had the same sort of outcome, though in one a search found only a part of the path. Their r²SCAN+rVV10 barriers and other energies differed by a mean 0.018 eV (under 2%), and by at most 0.05 eV but for two reaction energies (0.13 and 0.28 eV), whose searches probably found different products. The other 2 weren't compared. RPBE has no dispersion term, so can put a state that dispersion binds, as it does a large adsorbed molecule, far too high. The methods' agreement is therefore also counted without it. A value “on a cluster” is a hybrid's on the slab, corrected to the named method on a cluster that is cut from it, and so isn't independent of that hybrid's."], "agreement": {"margin": 0.03, "all methods but RPBE and ωB97M-V on a cluster and CCSD(T) on a cluster": {"on_each_pair's_order": {"agree": 0, "disagree": 2, "too_close_to_tell": 4}}, "all methods": {"on_each_pair's_order": {"agree": 0, "disagree": 3, "too_close_to_tell": 3}}, "HSE06-D3(BJ) against r²SCAN+rVV10": {"on_each_pair's_order": {"agree": 0, "disagree": 2, "too_close_to_tell": 4}, "mean_difference": 0.07, "mean_absolute_difference_as_percent_of_the_mean_size": 31.6}, "rev-vdW-DF2 against r²SCAN+rVV10": {"on_each_pair's_order": {"agree": 5, "disagree": 0, "too_close_to_tell": 1}, "mean_difference": 0.01, "mean_absolute_difference_as_percent_of_the_mean_size": 11.4}, "RPBE against r²SCAN+rVV10": {"on_each_pair's_order": {"agree": 5, "disagree": 0, "too_close_to_tell": 1}, "mean_difference": -0.0575, "mean_absolute_difference_as_percent_of_the_mean_size": 24.7}, "ωB97M-V on a cluster against r²SCAN+rVV10": {"on_each_pair's_order": {"agree": 4, "disagree": 0, "too_close_to_tell": 2}, "mean_difference": 0.0325, "mean_absolute_difference_as_percent_of_the_mean_size": 14.6}}}]}